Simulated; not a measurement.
{"formula": "La3Fe8B6", "space_group": "Fmmm", "property": "Bader charges", "method": {"name": "r²SCAN, with Bader's analysis of the density", "program": "our DFT code", "known_error": "In our tests on over 100 crystals, our DFT code's and VASP's mean charges of an element differed by 0.01 e in the median, and by about 0.3 e at most, in perchlorates, where our DFT code's match a calculation with all the electrons."}, "notes": ["Sites are numbered by element in the order of the structure's list, and are given only where an element's atoms differ by 0.05 e or more.", "A Bader charge is not an oxidation state: in a salt it's usually smaller, and in an alloy it also counts how the atoms share the space.", "Our own script averages the atoms' charges, and gives any maximum of the density on a bond between two like atoms of a non-metal or metalloid to those atoms.", "Electrons between the atoms, as in an electride, count as an atom's unless the density has a maximum there.", "The remaining notes are on the crystal's structure and ground state.", "r²SCAN puts the magnetic metals Cr, Fe and Co too low in energy beside many of their compounds, so one that has been made can seem unstable, most of all where that element is among its competing phases.", "r²SCAN can give a metal moments that are too large, or that the real one lacks, and can choose the wrong order."], "structure": {"cell": {"a": 5.316, "b": 9.671, "c": 16.902}, "sites": [["La", "4a", 0, 0, 0], ["La", "8i", 0, 0, 0.1866], ["Fe", "8f", 0.25, 0.25, 0.25], ["Fe", "8i", 0, 0, 0.4146], ["Fe", "16j", 0.25, 0.25, 0.086], ["B", "8h", 0, 0.335, 0], ["B", "16m", 0, 0.1666, 0.3279]], "relaxed_in": "r²SCAN", "starting_structure": "a guess, made by putting other elements into another crystal's structure, and relaxing or resizing it with learned potentials"}, "values": {"mean_charges_e": {"La": 1.34, "Fe": 0.15, "B": -0.87}, "charges_of_unlike_sites_e": {"La1": 1.25, "La2": 1.38, "Fe1": 0.01, "Fe2": 0.15, "Fe3": 0.22, "B1": -0.92, "B2": -0.84}, "mean_basin_volumes_Å3": {"La": 19.2, "Fe": 11.9, "B": 10.8}}, "ground_state": {"method": "r²SCAN", "program": "our DFT code", "energy_above_hull_meV_per_atom": 121, "magnetic_order": "antiferromagnetic"}, "run_times": {"this_property": ["Our DFT code, r²SCAN single point with Bader charges (34 atoms, 240 k-points, spin-polarised): 3.2 min on 16 vCPUs (Intel Xeon)."]}}